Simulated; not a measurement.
{"formula": "MgHfNi2Bi2", "space_group": "I-42d", "property": "relaxed structure and formation energy", "method": {"name": "r²SCAN", "program": "dft", "known_error": "On compounds other than oxides and halides in our tests, it missed measured formation enthalpies by 0.06 eV per atom and volumes by 1.6% on average. Its competing phases and elements may have used one too. Put on one zero, their energies agreed within 0.13 meV per atom in nine of ten, but about one magnetic run in fifty ended in another state."}, "notes": ["A learned potential took the relaxation's first steps, and DFT finished it. No distortion of lower symmetry was looked for, except any that an order of spins or orbitals brings, so the crystal may be unstable against one.", "The values with spin–orbit coupling rest on a further run, with no atom moved. All the others leave it out. In our tests on four compounds of Pb, formation energies lay 0.12 eV per atom below measured enthalpies on average without the coupling, and 0.03 below with it.", "The hull is built from a list of measured and predicted phases of these elements, in the same method. Most of those were relaxed by a learned potential and then loosely by DFT, which in a few left the potential's cell as it was.", "In our tests the cohesive energies of 22 transition metals missed by 0.4 eV per atom on average, and a compound carries its elements' errors in proportion.", "Without spin–orbit coupling, which lowers free atoms of Tl, Pb, Bi and Po, the cohesive energy is too high.", "Its two gaps alone don't show whether spin–orbit coupling has inverted the bands.", "Without spin–orbit coupling, the gap in r²SCAN of a compound of Pb, Bi or Po can be far wider than the real one, as it is in PbTe and Bi₂Te₃."], "caution": "Some of these results are doubtful; see the notes after them.", "structure": {"cell": {"a": 6.198, "c": 12.408}, "sites": [["Mg", "4a", 0, 0, 0], ["Hf", "4b", 0, 0, 0.5], ["Ni", "8d", 0.2671, 0.25, 0.125], ["Bi", "8c", 0, 0, 0.2448]], "relaxed_in": "r²SCAN", "before_relaxation": {"source": "a calculated one from the Open Quantum Materials Database", "space_group": "I-42d", "cell": {"a": 6.236, "c": 12.484}, "sites": [["Mg", "4a", 0, 0, 0], ["Hf", "4b", 0, 0, 0.5], ["Ni", "8d", 0.2651, 0.25, 0.125], ["Bi", "8c", 0, 0, 0.2451]]}}, "values": {"formation_energy_eV_per_atom": -0.362, "energy_above_hull_meV_per_atom": 0, "cohesive_energy_eV_per_atom": 4.02, "band_gap_eV": 0.19, "gap_is_direct": false, "least_direct_gap_eV": 0.23, "density_g_per_cm3": 10.29, "volume_Å3_per_atom": 19.86, "magnetic_order": "none", "formation_energy_with_spin_orbit_eV_per_atom": -0.319, "band_gap_with_spin_orbit_eV": 0.21, "least_direct_gap_with_spin_orbit_eV": 0.28, "dimensions_of_bonding": 3, "is_polar": false, "nearest_neighbours_Å": {"Hf–Ni": 2.62, "Ni–Bi": 2.66, "Mg–Ni": 2.75}, "neighbours": {"Mg": "4 Ni at 2.75 Å and 6 Bi (2 at 3.04 and 4 at 3.10 Å)", "Hf": "4 Ni at 2.62 Å and 6 Bi (4 at 3.10 and 2 at 3.17 Å)", "Ni": "2 Hf at 2.62 Å, 4 Bi (2 at 2.66 and 2 at 2.71 Å) and 2 Mg at 2.75 Å", "Bi": "4 Ni (2 at 2.66 and 2 at 2.71 Å), 3 Mg (1 at 3.04 and 2 at 3.10 Å) and 3 Hf (2 at 3.10 and 1 at 3.17 Å)"}, "lowest_mixture_of_other_formulas": [{"formula": "HfNi3", "space_group": "R-3m", "share_of_atoms": 0.333, "formation_energy_eV_per_atom": -0.498, "structure_is_from": "the Materials Project"}, {"formula": "Mg3Bi2", "space_group": "Ia-3", "share_of_atoms": 0.278, "formation_energy_eV_per_atom": -0.324, "structure_is_from": "the Materials Project"}, {"formula": "HfNiBi", "space_group": "Pmma", "share_of_atoms": 0.25, "formation_energy_eV_per_atom": -0.393, "structure_is_from": "Alexandria"}, {"formula": "Bi", "share_of_atoms": 0.139}], "energy_above_that_mixture_meV_per_atom": -8}, "notes_on_the_results": {"notes": ["With a gap as narrow as this crystal's, r²SCAN can put the wrong valley lowest, as it does in Ge.", "The formation energy is relative to hcp Mg, hcp Hf, ferromagnetic fcc Ni and rhombohedral Bi.", "Another structure of this formula, one from our own calculations in space group P-4m2, lies 7 meV per atom above the crystal.", "No moments survive from a start with parallel spins.", "The band gap is indirect, from Γ to a point near k = (0, 0, 0.67). The least direct gap lies at Γ. Here k is in the reciprocal axes of the conventional cell."]}, "run_times": {"relaxation_and_ground_state": ["The learned potential PET-OMat, first guess at the structure, which DFT may not use (12 atoms): 9 s on 4 vCPUs (Intel Xeon).", "r²SCAN single point, 6 runs (12 atoms): from 12 s (75 k-points, light settings) to 26 s (6×6×6 k-mesh) on 4 vCPUs (AMD EPYC), summing to 1.9 min.", "r²SCAN relaxation (12 atoms, 75 k-points, 5 steps): 23 s on 4 vCPUs (AMD EPYC).", "r²SCAN single point with band energies, 2 runs (12 atoms, 5×5×5 k-mesh): 20 s (bands at 9 k-points) and 37 s (bands at 62 k-points) on 4 vCPUs (AMD EPYC).", "r²SCAN+SOC single point with band energies, 2 runs (12 atoms, 75 k-points): 40 s (bands at 10 k-points) and 51 s (with a search for the band edges over many further k-points) on 16 vCPUs.", "Together these used 38 vCPU-minutes."]}}